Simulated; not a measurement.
{"formula": "Cs2PdI2Br2", "space_group": "Pmm2", "property": "Bader charges", "method": {"name": "r²SCAN+rVV10, with Bader's analysis of the density", "program": "our DFT code", "known_error": "In our tests on over 100 crystals, our DFT code's and VASP's mean charges of an element differed by 0.01 e in the median, and by about 0.3 e at most, in perchlorates, where our DFT code's match a calculation with all the electrons."}, "notes": ["A Bader charge is not an oxidation state: in a salt it's usually smaller, and in an alloy it also counts how the atoms share the space.", "Our own script averages the atoms' charges, and gives any maximum of the density on a bond between two like atoms of a non-metal or metalloid to those atoms.", "The values leave out spin–orbit coupling.", "The remaining notes are on the crystal's structure and ground state.", "In our tests on compounds of Rh, Ir, Pd, Pt or Au with oxygen or a halogen, the gap in r²SCAN+rVV10 was typically 30 to 50% narrower than HSE06's, which may itself be too wide.", "With spin–orbit coupling a gap in r²SCAN+rVV10 is usually too narrow, so it needn't be nearer the real one than the gap without."], "values": {"mean_charges_e": {"Cs": 0.83, "Pd": 0.3, "I": -0.41, "Br": -0.57}, "mean_basin_volumes_Å3": {"Cs": 38.8, "Pd": 26.4, "I": 49.8, "Br": 39.4}}, "structure": {"cell": {"a": 4.92, "b": 7.968, "c": 7.965}, "sites": [["Cs", "1a", 0, 0, 0], ["Cs", "1b", 0, 0.5, 0.4408], ["Pd", "1c", 0.5, 0, 0.4731], ["I", "2h", 0.5, 0.2324, 0.7043], ["Br", "2h", 0.5, 0.2209, 0.251]], "relaxed_in": "r²SCAN+rVV10", "starting_structure": "a calculated one from the Open Quantum Materials Database"}, "ground_state": {"method": "r²SCAN+rVV10", "program": "our DFT code", "energy_above_hull_meV_per_atom": 54, "magnetic_order": "none"}, "notes_on_the_results": {"notes": ["The basins leave out 10% of the cell, where the density is under 0.001 electrons per bohr³."]}, "run_times": {"this_property": ["Our DFT code, r²SCAN+rVV10 single point with Bader charges (7 atoms, 128 k-points): 39 s on 4 vCPUs (Intel Xeon)."]}}